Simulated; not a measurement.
{"film": "amorphous Ga–Zn oxide (Ga:Zn = 5:1)", "defect": "one added H", "series": "Added H atoms in amorphous Ga–Zn oxide (Ga:Zn = 5:1), from site to site", "method": "Plane-wave PAW DFT in our DFT code, at the one k-point (¼, ¼, ¼) and at the film's own fixed lattice. r²SCAN found the structures, with the middle of a smooth cutoff at 330 eV in the searches and then at 540 eV. HSE06, DD-PBE0 and HISS are single points at those structures, at 510 eV. DD-PBE0 has 1/ε∞ = 0.309 of exact exchange, by the film's calculated ε∞, and HISS is a double range-separated hybrid. An even number of electrons was relaxed without spin, and then tested for a lower magnetic state in r²SCAN, but in the hybrids only at saddles with a narrow gap. \"HSE06, relaxed\" is no single point, but has each structure converged again in HSE06. At each charge DFT relaxed starting structures about the site, and for a full shell that stayed there a learned potential proposed more. The lowest form at the site was taken, which needn't be the lowest in the cell. Where hops were searched, it then settled, step by step, into any lower minimum that it reaches with its electrons kept, either over less than 0.2 eV or, if that minimum is no hop away, by a way no higher than its lowest hop. Values are for the settled form unless they say otherwise. H was searched throughout one sphere, of radius 3.5 Å about an O, so its forms lie at different places. At +1 it's a hydroxyl. At −1 it was searched as H⁻ on metal, and separately as a hydroxyl beside two electrons that metals trap within 4.2 Å of the H, and a level takes the lower of those in each method unless it says otherwise. That second search mostly began by drawing two metals together as the O between them made way. It had no learned potential, hops or settling, so how fast its form arises is unknown, and charge 0 wasn't started from it. A hop moves an O or H by over 1.5 Å to another site, or changes what an H is bonded to. It keeps any trapped electrons at every minimum and saddle on its way, and in r²SCAN has a barrier back of at least 0.15 eV. Its barrier is r²SCAN's highest saddle over the start, with no zero-point energy or correction for images. Where it has several, those within 0.1 eV of that one were tested too, and some lower ones, as where its prefactor is large. Its rate adds the waiting time over any of them that lengthens the wait by a quarter or more in some method. An untested one may still be the slowest. A rate is along that one way, and counts no time in any minimum but the start. A hop's end may fall further. A single hop may be undone, so these aren't the activation energies of diffusion. Climbing-image nudged elastic bands (NEBs) ran towards the likeliest neighbouring minima. A saddle was sought at each hump, and any that converged was relaxed down both sides, until saddles, or NEBs with no hump, joined the two ends, or a few rounds had run. The lowest hops found are given, with each sort of end in turn. Rates are from harmonic transition-state theory with quantum modes and no thermal expansion, times Skodje and Truhlar's tunnelling factor for a parabolic barrier. A prefactor is one saddle's rate divided by exp(−barrier/kT), so it includes the zero-point energy, which the barrier leaves out. Every method's rate has r²SCAN's prefactor, in which any other mode within 15 cm⁻¹ of zero counts as 15. The modes are the whole cell's, at the lower cutoff. Structures and charges are r²SCAN's. In, Ga and Zn count as bonded to O within 2.65, 2.35 and 2.5 Å, and to H within 2.45, 2.2 and 2.25. A bond to O is broken or made if it passes that by 0.15 Å on both sides. Coordinates are in Å from the O, the vacant site, the H or the middle of two H.", "film's_making": "The film is modelled by 8 cubic, periodic and stoichiometric cells of 174 atoms, with no surface and no hydrogen of their own. A learned potential cooled each from a melt, at 10 K/ps from 1,900 to 700 K, at no pressure. r²SCAN relaxed the cells to zero pressure, though a cube keeps a shear stress of about 1 GPa, and aged them: it put a vacancy (neutral, and +2) or a proton at each O, or a hydride beside each metal atom, relaxed, undid that and relaxed again, and kept any form that was over 0.04 eV lower with no O–O or metal–metal bond. A wider search can still find lower ones. A sputtered or ALD film isn't made so, and its structure may differ.", "known_errors": "At 34 sites r²SCAN's search was repeated with twice the effort and another seed. Of their 50 lowest barriers, 37 stayed within 0.05 eV. The rest moved by a median of 24%, and three several-fold, mostly as the defect began in another form. At the full cutoff and with opposite finite differences, 12 hops' r²SCAN prefactors moved by 0.08 of a decade (root mean square; 20%), but the harmonic approximation itself wasn't tested. Converged again in cells eight times as large, in r²SCAN at the lower cutoff, 61 barriers moved by 0.10 eV (root mean square; 12% of their mean), and most where the defect rearranges the film widely. Nine more had saddles whose filled level lay over r²SCAN's conduction edge or within 0.3 eV of it, and at least four of those ionised. Even with their electrons kept at the defect, the nine fell by 25% on average (17% in HSE06 at those structures), and two by over 75%. At the same structures, 31 r²SCAN barriers differed in VASP by 0.05 eV (root mean square; 6%). Against the RPA at the same structures, 36 barriers of defects with H were on average 12% lower in r²SCAN, and 7 to 8% in HSE06 and DD-PBE0, while HISS's scattered by 12%. For 24 of bare vacancies, the root mean square difference was 5% in HSE06 and DD-PBE0, 10% in r²SCAN and 14% in HISS. ", "lab_check": "We found no measurement of single hops in a film, or of H⁻'s, so only H⁺'s long-range diffusion was tested. For H⁺ in crystalline In₂O₃, HSE06's diffusivity at 450 °C was 6 times the measured one, within our bar of 30 times, but its activation energy was 44% (0.21 eV) too high, which misses our bar of 25%. In amorphous InGaZnO₄, HSE06's diffusivity (a geometric mean of eight cells) was off from four measured ones by a factor of 12 (from the logarithms' root mean square), within the bar of 30, being about 12 times too low at 100 °C and 19 times too high at 400. Its activation energy was 54% (0.44 eV) over the slope through those four, which misses the bar of 25%, and the other methods' were 46 to 68% over. The search was widened after the first comparison, in which HSE06 had a factor of 14 and 61%. The four are from one study, by way of a later paper's figure, of films rich in H whose ratio we took to be 1:1:1, and don't lie on one line: deuterium's slope up to 200 °C is 0.89 eV, and H's from 300 °C is 1.29. In crystalline ZnO, where we set no bar as measured slopes disagree, HSE06's diffusivity at 300 °C was about 85 times two measured ones, which traps may lower. Models of films' anneals and transistors' drift that were built on like calculations have missed their tests against measurements.", "cell": {"atoms": "Ga60 Zn12 O102", "side_Å": 12.78, "film's_density_g/cm³": 5.2}, "site": "cell 4, site 147, an O that was chosen at random, apart from its cell's others", "charges": [{"charge": "+1", "start": {"hydrogen_is": "a hydroxyl", "hydrogen": [{"nearest_O_Å": 0.972, "next_O_Å": 2.25, "between_those_O_Å": 3.08, "nearest_O's_metals": "Ga at 1.93 Å (5 O), Ga at 1.94 Å (4 O)", "Bader_charge_e": 0.61}]}, "search": "35 relaxations at neighbouring places, 87 NEBs and 101 saddles, after pooling with another search in this cell", "hops": [{"hop": "the proton moves to another O", "saddles_on_the_way": 1, "H_moves_Å": [1.38], "film's_change": {"furthest_move": "O by 0.65 Å", "move_over_0.5_Å": "2 O", "bonds_made": "1 Ga–O"}, "saddle": {"its_unstable_mode_moves_most": "H", "hydrogen": [{"nearest_O_Å": 1.231, "next_O_Å": 1.3, "between_those_O_Å": 2.52, "nearest_O's_metals": "Ga at 1.95 Å (5 O), Ga at 1.98 Å (4 O), Zn at 2.09 Å (5 O)", "Bader_charge_e": 0.62}], "atoms_within_3.5_Å_of_the_moving_H_xyz": "H 0.00 0.00 0.00; O 0.49 1.06 0.40; O -0.53 -1.17 -0.22; O -1.54 0.00 1.82; Ga -1.17 1.71 1.27; O -0.07 1.14 -2.25; Ga 0.85 2.33 -1.04; Ga 0.74 -2.57 -0.36; Zn 2.24 0.54 1.42; Ga -0.29 -1.25 2.39; Ga -2.39 -1.54 0.04; O 3.03 -0.40 -0.08; O 1.53 -1.77 -2.08; O -2.47 1.94 0.04; O 0.53 -2.70 1.65; O 1.09 -0.18 3.03; Zn 2.76 0.02 -1.94", "imaginary_wavenumber_cm⁻¹": 1157}, "end": {"hydrogen_is": "a hydroxyl", "hydrogen": [{"nearest_O_Å": 0.984, "next_O_Å": 2.06, "between_those_O_Å": 2.96, "nearest_O's_metals": "Ga at 1.99 Å (5 O), Ga at 2.07 Å (4 O), Zn at 2.18 Å (5 O)", "Bader_charge_e": 0.61}]}, "end_over_the_start_eV": {"r²SCAN": 0.36, "HSE06": 0.36, "DD-PBE0": 0.36, "HISS": 0.42, "HSE06, relaxed": 0.36}, "barrier_eV": {"r²SCAN": 0.74, "HSE06": 0.79, "DD-PBE0": 0.84, "HISS": 0.93, "HSE06, relaxed": 0.79}, "barrier's_range_across_methods": {"eV": 0.19, "percent_of_their_mean": 23}, "zero-point_change_eV": -0.14, "rates": {"100 °C": {"prefactor_THz": 3300.0, "log10_of_the_rate_per_second": {"r²SCAN": 5.5, "HSE06": 4.9, "DD-PBE0": 4.2, "HISS": 3.0, "HSE06, relaxed": 4.9}, "range_in_decades": 2.5, "H's_rate_over_D's": 6.1}, "250 °C": {"prefactor_THz": 660.0, "log10_of_the_rate_per_second": {"r²SCAN": 7.7, "HSE06": 7.2, "DD-PBE0": 6.7, "HISS": 5.9, "HSE06, relaxed": 7.2}, "range_in_decades": 1.8, "H's_rate_over_D's": 3.4}, "400 °C": {"prefactor_THz": 310.0, "log10_of_the_rate_per_second": {"r²SCAN": 8.9, "HSE06": 8.6, "DD-PBE0": 8.2, "HISS": 7.5, "HSE06, relaxed": 8.6}, "range_in_decades": 1.4, "H's_rate_over_D's": 2.6}}}, {"hop": "the proton moves to another O", "saddles_on_the_way": 2, "H_moves_Å": [2.53], "film's_change": {"furthest_move": "O by 0.68 Å", "move_over_0.5_Å": "3 O, 1 Zn and 1 Ga", "bonds_broken": "1 Ga–O and 2 Zn–O", "bonds_made": "3 Ga–O and 1 Zn–O"}, "saddle": {"its_unstable_mode_moves_most": "H", "hydrogen": [{"nearest_O_Å": 0.987, "next_O_Å": 2.01, "between_those_O_Å": 2.79, "nearest_O's_metals": "Ga at 1.87 Å (4 O), Ga at 1.96 Å (4 O)", "Bader_charge_e": 0.63}], "atoms_within_3.5_Å_of_the_moving_H_xyz": "H 0.00 0.00 0.00; O 0.26 0.30 -0.90; O 0.99 -0.40 1.70; O -1.72 0.18 1.02; Ga 0.13 2.24 -0.65; Ga 2.05 -0.20 -1.12; Ga -0.68 -0.72 2.28; O -1.80 -1.90 -1.28; Ga -0.38 -1.68 -2.43; Ga -2.58 -1.45 0.38; O -1.65 2.45 -0.65; O 1.82 2.43 0.02; O -1.38 -2.36 1.51; O 1.46 -1.69 -2.20; Ga -2.99 1.42 0.31; Ga 2.47 -1.48 1.76; O 3.33 -0.59 0.10", "imaginary_wavenumber_cm⁻¹": 178}, "end": {"hydrogen_is": "a hydroxyl", "hydrogen": [{"nearest_O_Å": 1.045, "next_O_Å": 1.49, "between_those_O_Å": 2.51, "nearest_O's_metals": "Ga at 1.88 Å (4 O), Ga at 1.96 Å (4 O)", "Bader_charge_e": 0.64}]}, "end_over_the_start_eV": {"r²SCAN": 0.6, "HSE06": 0.62, "DD-PBE0": 0.64, "HISS": 0.73, "HSE06, relaxed": 0.61}, "barrier_eV": {"r²SCAN": 0.86, "HSE06": 0.87, "DD-PBE0": 0.89, "HISS": 0.91, "HSE06, relaxed": 0.88}, "barrier's_range_across_methods": {"eV": 0.06, "percent_of_their_mean": 6}, "zero-point_change_eV": -0.02, "rates": {"100 °C": {"prefactor_THz": 120.0, "log10_of_the_rate_per_second": {"r²SCAN": 2.5, "HSE06": 2.3, "DD-PBE0": 2.1, "HISS": 1.8, "HSE06, relaxed": 2.3}, "range_in_decades": 0.8, "H's_rate_over_D's": 1.2}, "250 °C": {"prefactor_THz": 110.0, "log10_of_the_rate_per_second": {"r²SCAN": 5.8, "HSE06": 5.6, "DD-PBE0": 5.5, "HISS": 5.3, "HSE06, relaxed": 5.6}, "range_in_decades": 0.5, "H's_rate_over_D's": 1.2}, "400 °C": {"prefactor_THz": 110.0, "log10_of_the_rate_per_second": {"r²SCAN": 7.6, "HSE06": 7.5, "DD-PBE0": 7.4, "HISS": 7.2, "HSE06, relaxed": 7.5}, "range_in_decades": 0.4, "H's_rate_over_D's": 1.2}}}, {"hop": "the proton moves to another O", "saddles_on_the_way": 4, "H_moves_Å": [2.46], "film's_change": {"furthest_move": "Ga by 1.06 Å", "move_over_0.5_Å": "3 Ga and 6 O", "bonds_broken": "5 Ga–O and 1 Zn–O", "bonds_made": "6 Ga–O"}, "saddle": {"its_unstable_mode_moves_most": "H", "hydrogen": [{"nearest_O_Å": 0.997, "next_O_Å": 1.61, "between_those_O_Å": 2.46, "nearest_O's_metals": "Ga at 1.93 Å (4 O), Ga at 2.00 Å (5 O), Ga at 2.08 Å (5 O)", "Bader_charge_e": 0.62}], "atoms_within_3.5_Å_of_the_moving_H_xyz": "H 0.00 0.00 0.00; O -0.06 0.36 0.93; O 0.51 -1.30 -0.80; Ga 1.14 -1.04 1.52; Ga -1.28 -1.71 -0.79; Ga 0.54 2.19 0.37; O -0.86 1.95 -0.98; Ga -1.63 -0.43 2.04; O 2.17 1.58 -0.21; O -1.99 -0.36 -1.80; Ga -0.62 0.80 -2.65; O -2.02 -1.81 0.91; O -0.14 -1.31 2.83; O -2.64 1.13 1.45; O 2.06 -2.46 0.86; O 2.41 0.04 2.31; Ga 1.99 -2.46 -1.13; O 1.20 1.36 -2.89", "imaginary_wavenumber_cm⁻¹": 127}, "end": {"hydrogen_is": "a hydroxyl", "hydrogen": [{"nearest_O_Å": 0.988, "next_O_Å": 1.73, "between_those_O_Å": 2.51, "nearest_O's_metals": "Ga at 2.00 Å (5 O), Ga at 2.05 Å (5 O), Ga at 2.06 Å (5 O)", "Bader_charge_e": 0.62}]}, "end_over_the_start_eV": {"r²SCAN": 0.76, "HSE06": 0.8, "DD-PBE0": 0.81, "HISS": 0.86, "HSE06, relaxed": 0.8}, "barrier_eV": {"r²SCAN": 1.06, "HSE06": 1.11, "DD-PBE0": 1.14, "HISS": 1.2, "HSE06, relaxed": 1.11}, "barrier's_range_across_methods": {"eV": 0.14, "percent_of_their_mean": 12}, "zero-point_change_eV": -0.04, "rates": {"100 °C": {"prefactor_THz": 52.0, "log10_of_the_rate_per_second": {"r²SCAN": -0.6, "HSE06": -1.2, "DD-PBE0": -1.6, "HISS": -2.5, "HSE06, relaxed": -1.3}, "range_in_decades": 1.9, "H's_rate_over_D's": 1.1}, "250 °C": {"prefactor_THz": 43.0, "log10_of_the_rate_per_second": {"r²SCAN": 3.4, "HSE06": 3.0, "DD-PBE0": 2.7, "HISS": 2.1, "HSE06, relaxed": 2.9}, "range_in_decades": 1.3, "H's_rate_over_D's": 1.1}, "400 °C": {"prefactor_THz": 39.0, "log10_of_the_rate_per_second": {"r²SCAN": 5.7, "HSE06": 5.3, "DD-PBE0": 5.1, "HISS": 4.6, "HSE06, relaxed": 5.2}, "range_in_decades": 1.0, "H's_rate_over_D's": 1.1}}}]}, {"charge": "−1", "start": {"hydrogen_is": "H on metal", "hydrogen": [{"nearest_O_Å": 2.556, "its_metals": "Ga at 1.71 Å (4 O), Zn at 1.74 Å (4 O)", "Bader_charge_e": -0.48}]}, "search": "22 relaxations at neighbouring places, 17 NEBs and 24 saddles", "ionising": "It can give electrons to the conduction band, as it becomes a hydroxyl. In r²SCAN the lowest such way found has its top 1.99 eV over the start. That is only an upper bound, and has no rate, since the band lies well over its true edge at this k-point.", "hops": [{"hop": "H moves among the metals", "saddles_on_the_way": 2, "H_moves_Å": [2.25], "film's_change": {"furthest_move": "Zn by 1.19 Å", "move_over_0.5_Å": "1 Zn, 3 Ga and 2 O", "bonds_broken": "5 Ga–O and 1 Zn–O", "bonds_made": "1 Ga–O and 1 Zn–O"}, "saddle": {"its_unstable_mode_moves_most": "H", "hydrogen": [{"nearest_O_Å": 2.331, "its_metals": "Ga at 1.80 Å (4 O), Ga at 2.18 Å (4 O)", "Bader_charge_e": -0.51}], "atoms_within_3.5_Å_of_the_moving_H_xyz": "H 0.00 0.00 0.00; Ga 1.70 0.40 -0.43; Ga -1.03 1.92 0.13; O 0.85 2.15 -0.27; O 2.49 -0.35 1.06; O -2.48 -0.41 -1.19; O 2.07 -0.55 -2.01; O -0.46 0.86 -2.79; O -2.64 1.20 0.81; Ga -1.91 -2.19 -1.03; Ga 1.62 -1.05 2.43; Ga 0.56 -0.62 -3.06; O 0.23 -2.23 2.32; O -0.60 -1.97 -2.51; O -0.62 -3.39 -0.39; O -1.67 2.60 -1.59; O 0.64 0.18 3.41", "imaginary_wavenumber_cm⁻¹": 272}, "end": {"hydrogen_is": "H on metal", "hydrogen": [{"nearest_O_Å": 2.529, "its_metals": "Ga at 1.60 Å (4 O)", "Bader_charge_e": -0.46}]}, "end_over_the_start_eV": {"r²SCAN": 0.55, "HSE06": 0.53, "DD-PBE0": 0.48, "HISS": 0.31, "HSE06, relaxed": 0.53}, "barrier_eV": {"r²SCAN": 1.02, "HSE06": 1.03, "DD-PBE0": 1.0, "HISS": 0.95, "HSE06, relaxed": 1.03}, "barrier's_range_across_methods": {"eV": 0.08, "percent_of_their_mean": 8}, "zero-point_change_eV": -0.04, "rates": {"100 °C": {"prefactor_THz": 180.0, "log10_of_the_rate_per_second": {"r²SCAN": 0.4, "HSE06": 0.4, "DD-PBE0": 0.8, "HISS": 1.4, "HSE06, relaxed": 0.3}, "range_in_decades": 1.1, "H's_rate_over_D's": 1.6}, "250 °C": {"prefactor_THz": 150.0, "log10_of_the_rate_per_second": {"r²SCAN": 4.3, "HSE06": 4.3, "DD-PBE0": 4.6, "HISS": 5.0, "HSE06, relaxed": 4.2}, "range_in_decades": 0.8, "H's_rate_over_D's": 1.4}, "400 °C": {"prefactor_THz": 140.0, "log10_of_the_rate_per_second": {"r²SCAN": 6.5, "HSE06": 6.5, "DD-PBE0": 6.7, "HISS": 7.0, "HSE06, relaxed": 6.4}, "range_in_decades": 0.6, "H's_rate_over_D's": 1.3}}}, {"hop": "from H on metal to a hydroxyl", "saddles_on_the_way": 2, "H_moves_Å": [2.98], "film's_change": {"furthest_move": "Ga by 0.85 Å", "move_over_0.5_Å": "2 Ga and 1 O", "bonds_broken": "2 Ga–O", "bonds_made": "2 Ga–O"}, "saddle": {"its_unstable_mode_moves_most": "H", "hydrogen": [{"nearest_O_Å": 1.26, "next_O_Å": 2.58, "between_those_O_Å": 2.94, "nearest_O's_metals": "Ga at 1.90 Å (4 O), Ga at 2.00 Å (5 O), Ga at 2.10 Å (5 O)", "Bader_charge_e": 0.19}], "atoms_within_3.5_Å_of_the_moving_H_xyz": "H 0.00 0.00 0.00; O 1.17 0.47 -0.08; Ga -1.61 0.45 0.42; Ga 0.94 1.74 1.31; O -0.86 1.99 1.41; Ga 2.45 -1.05 -0.32; O -0.73 -0.28 -2.59; O -1.95 1.50 -1.47; O 2.36 -1.43 1.46; O 1.82 -1.85 -1.82; Ga 2.49 1.78 -1.06; Ga -0.37 1.65 -2.78; Ga 0.24 -1.77 -2.74; O -2.88 -1.42 -0.92; O 1.48 1.49 -2.65; Ga -2.56 -0.24 -2.30", "imaginary_wavenumber_cm⁻¹": 1048}, "end": {"hydrogen_is": "a hydroxyl", "hydrogen": [{"nearest_O_Å": 0.987, "next_O_Å": 1.83, "between_those_O_Å": 2.78, "nearest_O's_metals": "Ga at 1.93 Å (4 O), Ga at 2.09 Å (5 O), Ga at 2.27 Å (5 O)", "Bader_charge_e": 0.62}], "trapped_electrons": {"of_the_highest_filled_level": "Ga with 2 O has 35% (and gains 1.05 e), Zn with 4 O has 12% (and gains 0.19 e)", "closest_of_those_metals": "Ga–Zn at 2.47 Å, against 4.12 in the perfect film"}}, "end_over_the_start_eV": {"r²SCAN": 0.72, "HSE06": 0.69, "DD-PBE0": 0.73, "HISS": 0.84, "HSE06, relaxed": 0.69}, "barrier_eV": {"r²SCAN": 1.39, "HSE06": 1.42, "DD-PBE0": 1.46, "HISS": 1.54, "HSE06, relaxed": 1.42}, "barrier's_range_across_methods": {"eV": 0.15, "percent_of_their_mean": 11}, "zero-point_change_eV": -0.06, "rates": {"100 °C": {"prefactor_THz": 230.0, "log10_of_the_rate_per_second": {"r²SCAN": -4.4, "HSE06": -4.8, "DD-PBE0": -5.3, "HISS": -6.4, "HSE06, relaxed": -4.8}, "range_in_decades": 2.1, "H's_rate_over_D's": 2.7}, "250 °C": {"prefactor_THz": 120.0, "log10_of_the_rate_per_second": {"r²SCAN": 0.7, "HSE06": 0.4, "DD-PBE0": 0.0, "HISS": -0.8, "HSE06, relaxed": 0.4}, "range_in_decades": 1.5, "H's_rate_over_D's": 1.9}, "400 °C": {"prefactor_THz": 89.0, "log10_of_the_rate_per_second": {"r²SCAN": 3.6, "HSE06": 3.3, "DD-PBE0": 3.0, "HISS": 2.4, "HSE06, relaxed": 3.3}, "range_in_decades": 1.1, "H's_rate_over_D's": 1.7}}}]}], "note_on_the_runs": "A run of rough relaxations has up to four, with the time of all and the steps of the longest.", "run_times": ["rough r²SCAN relaxations of a search, in our DFT code, 19 runs (175 atoms): 88 to 2,429 s each on 4 vCPUs (AMD EPYC, Intel Xeon).", "rough r²SCAN bands, with their saddles and descents, in our DFT code, 54 runs (175 atoms): 248 to 5,155 s each on 4 vCPUs (AMD EPYC, Intel Xeon).", "rough r²SCAN bands, with their saddles and descents, in our DFT code, 50 runs (175 atoms): 114 to 2,600 s each on 8 vCPUs (AMD EPYC, AMD EPYC 9755, Intel Xeon).", "a rough r²SCAN saddle and its descents, in our DFT code, 2 runs (175 atoms): 274 to 315 s each on 4 vCPUs (AMD EPYC, AMD EPYC 9755).", "r²SCAN saddle search and single point, in our DFT code, 6 runs (175 atoms): 198 to 1,112 s each on 8 vCPUs (AMD EPYC, Intel Xeon).", "single points in HSE06, DD-PBE0, HISS, with the search for lower states, in our DFT code, 10 runs (175 atoms): 37 to 64 s each on one H100.", "HSE06 saddle search and single point, in our DFT code, 5 runs (175 atoms): 26 to 33 s each on one H100.", "r²SCAN relaxation and single point, in our DFT code, 5 runs (175 atoms): 159 to 251 s each on 8 vCPUs (AMD EPYC, Intel Xeon).", "HSE06 relaxation and single point, in our DFT code, 5 runs (175 atoms): 21 to 38 s each on one H100.", "the whole cell's rough r²SCAN force constants, by finite differences, in our DFT code, 4 runs (175 atoms): 172 to 199 s each on one H100.", "the whole cell's rough r²SCAN force constants, by finite differences, in our DFT code, 3 runs (175 atoms): 2,978 to 9,899 s each on 16 vCPUs (AMD EPYC, Intel Xeon)."]}